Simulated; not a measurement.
{"material": "Cd(0001) on Ni₂Si(101) (Co₂Si structure)", "family": "metal films on silicides and a germanide", "design": {"metal": "Cd(0001)", "substrate": "Ni2Si(101)"}, "interface": "Cd(0001) on Ni₂Si(101) (Co₂Si structure)", "metal_structure": "hcp", "model": "A clean film on a clean face, at 0 K. It is strained to a common cell with at least six of its atoms to a layer, and never to a smaller one or a multiple of that, even where the two lattices match, so it usually meets the face at many different sites. The work of adhesion is the work to part them, or twice the metal's surface energy if that is less. The contact angle follows from it by the Young–Dupré equation.", "method": "r²SCAN+rVV10 with PAW at 450 eV, in the DFT code. The learned potential PET-MAD searched for the face's reconstruction and the film's placing, and DFT relaxed the lowest that it found, with the ceramic's lower half held and the film's outer layers rigid. There is no dipole correction. Each material's crystal and surface energy, and an insulator's band edges, were calculated once beforehand, and aren't among this design's timed runs.", "check_against_measurements": {"summary": "No measurement of wetting was found for these crystals, so the values are unchecked. On insulating oxides and halides, the same method's changes were 0.73 J/m² off, against 0.84 for predicting none.", "properties": {}}, "work_of_adhesion_J_per_m2": 0.92, "work_to_part_J_per_m2": 1.89, "work_to_part_before_sides_relax_J_per_m2": 2.36, "work_to_part_by_PET_MAD_J_per_m2": 1.54, "given_back_as_sides_relax_J_per_m2": {"film": 0.33, "ceramic": 0.14}, "contact_angle_degrees": 0, "metal_surface_energy_J_per_m2": 0.46, "ceramic_surface_energy_mean_of_both_faces_J_per_m2": 2.36, "first_layer_above_highest_ceramic_atom_angstrom": 2.0, "first_layer_to_nearest_ceramic_atom": {"Cd–Si": {"least_angstrom": 2.71, "mean_angstrom": 3.01, "film_atoms": 17, "film_atoms_near_the_least": 11, "near_means_within_angstrom": 0.35}, "Cd–Ni": {"least_angstrom": 2.54, "mean_angstrom": 2.89, "film_atoms": 17, "film_atoms_near_the_least": 12, "near_means_within_angstrom": 0.35}}, "in_the_top_angstrom_of_a_cell_of_the_bare_face": "2 Si and 3 Ni", "area_angstrom2": 126.3, "film_principal_strains": [0.0374, -0.0621], "angle_as_laid_between_film_shortest_in_plane_bond_and_face_shortest_repeat_degrees": 21.1, "k_mesh": [4, 2, 1], "crystals": ["Ni₂Si is indexed in Pnma, with a = 4.908 Å, b = 3.693 Å, c = 6.997 Å, as DFT relaxed it. It started from the Crystallography Open Database's entry 2310985, which PET-MAD relaxed first."], "structure_relaxed_by_PET_MAD": {"cell_angstrom": [[0.0, 7.386, 0.0], [-17.093, 0.0, 0.0], [0.0, 0.0, 32.956]], "elements": ["Si", "Si", "Si", "Si", "Ni", "Ni", "Ni", "Ni", "Ni", "Ni", "Ni", "Ni", "Ni", "Ni", "Ni", "Ni", "Si", "Si", "Si", "Si", "Ni", "Ni", "Ni", "Ni", "Ni", "Ni", "Ni", "Ni", "Si", "Si", "Si", "Si", "Ni", "Ni", "Ni", "Ni", "Ni", "Ni", "Ni", "Ni", "Ni", "Ni", "Ni", "Ni", "Si", "Si", "Si", "Si", "Si", "Si", "Si", "Si", "Ni", "Ni", "Ni", "Ni", "Ni", "Ni", "Ni", "Ni", "Ni", "Ni", "Ni", "Ni", "Si", "Si", "Si", "Si", "Ni", "Ni", "Ni", "Ni", "Ni", "Ni", "Ni", "Ni", "Si", "Si", "Si", "Si", "Ni", "Ni", "Ni", "Ni", "Ni", "Ni", "Ni", "Ni", "Ni", "Ni", "Ni", "Ni", "Si", "Si", "Si", "Si", "Si", "Si", "Si", "Si", "Ni", "Ni", "Ni", "Ni", "Ni", "Ni", "Ni", "Ni", "Ni", "Ni", "Ni", "Ni", "Si", "Si", "Si", "Si", "Ni", "Ni", "Ni", "Ni", "Ni", "Ni", "Ni", "Ni", "Si", "Si", "Si", "Si", "Ni", "Ni", "Ni", "Ni", "Ni", "Ni", "Ni", "Ni", "Ni", "Ni", "Ni", "Ni", "Si", "Si", "Si", "Si", "Cd", "Cd", "Cd", "Cd", "Cd", "Cd", "Cd", "Cd", "Cd", "Cd", "Cd", "Cd", "Cd", "Cd", "Cd", "Cd", "Cd", "Cd", "Cd", "Cd", "Cd", "Cd", "Cd", "Cd", "Cd", "Cd", "Cd", "Cd", "Cd", "Cd", "Cd", "Cd", "Cd", "Cd", "Cd", "Cd", "Cd", "Cd", "Cd", "Cd", "Cd", "Cd", "Cd", "Cd", "Cd", "Cd", "Cd", "Cd", "Cd", "Cd", "Cd", "Cd", "Cd", "Cd", "Cd", "Cd", "Cd", "Cd", "Cd", "Cd", "Cd", "Cd", "Cd", "Cd", "Cd", "Cd", "Cd", "Cd"], "positions_angstrom": [[-4.565, 0.921, 5.5], [-13.112, 0.921, 5.5], [-4.565, 4.615, 5.5], [-13.112, 4.615, 5.5], [-2.954, 2.768, 5.728], [-11.5, 2.768, 5.728], [-2.954, 6.461, 5.728], [-11.5, 6.461, 5.728], [-6.806, 0.922, 6.047], [-15.352, 0.922, 6.047], [-6.806, 4.615, 6.047], [-15.352, 4.615, 6.047], [-0.358, 2.768, 5.968], [-8.905, 2.768, 5.968], [-0.358, 6.461, 5.968], [-8.905, 6.461, 5.968], [-1.615, 0.921, 5.98], [-10.161, 0.921, 5.98], [-1.615, 4.614, 5.98], [-10.161, 4.614, 5.98], [-5.164, 2.768, 6.659], [-13.711, 2.768, 6.659], [-5.164, 6.461, 6.659], [-13.711, 6.461, 6.659], [-3.466, 0.922, 7.516], [-12.012, 0.922, 7.516], [-3.466, 4.615, 7.516], [-12.012, 4.615, 7.516], [-7.253, 2.769, 7.457], [-15.799, 2.769, 7.457], [-7.253, 6.462, 7.457], [-15.799, 6.462, 7.457], [-8.615, 0.922, 7.761], [-0.068, 0.922, 7.761], [-8.615, 4.616, 7.761], [-0.068, 4.616, 7.761], [-1.872, 2.77, 7.993], [-10.418, 2.77, 7.993], [-1.872, 6.463, 7.993], [-10.418, 6.463, 7.993], [-5.942, 0.923, 8.396], [-14.488, 0.923, 8.396], [-5.942, 4.616, 8.396], [-14.488, 4.616, 8.396], [-4.159, 2.769, 8.668], [-12.705, 2.769, 8.668], [-4.159, 6.462, 8.668], [-12.705, 6.462, 8.668], [-1.65, 0.923, 9.381], [-10.197, 0.923, 9.381], [-1.65, 4.616, 9.381], [-10.197, 4.616, 9.381], [-8.43, 2.77, 9.55], [-16.977, 2.77, 9.55], [-8.43, 6.463, 9.55], [-16.977, 6.463, 9.55], [-3.958, 0.923, 10.061], [-12.505, 0.923, 10.061], [-3.958, 4.616, 10.061], [-12.505, 4.616, 10.061], [-5.89, 2.77, 10.109], [-14.437, 2.77, 10.109], [-5.89, 6.463, 10.109], [-14.437, 6.463, 10.109], [-7.248, 0.923, 10.306], [-15.794, 0.923, 10.306], [-7.248, 4.616, 10.306], [-15.794, 4.616, 10.306], [-2.325, 2.77, 10.574], [-10.872, 2.77, 10.574], [-2.325, 6.463, 10.574], [-10.872, 6.463, 10.574], [-0.705, 0.924, 11.461], [-9.251, 0.924, 11.478], [-0.7, 4.618, 11.459], [-9.25, 4.624, 11.476], [-4.293, 2.768, 11.781], [-12.832, 2.775, 11.773], [-4.302, 6.462, 11.782], [-12.827, 6.472, 11.784], [-5.666, 0.918, 11.958], [-14.198, 0.926, 11.943], [-5.66, 4.62, 11.96], [-14.189, 4.627, 11.947], [-7.602, 2.776, 11.978], [-16.14, 2.772, 11.952], [-7.593, 6.465, 11.984], [-16.141, 6.468, 11.957], [-3.082, 0.907, 12.418], [-11.622, 0.938, 12.454], [-3.07, 4.627, 12.403], [-11.616, 4.619, 12.444], [-1.345, 2.768, 12.679], [-9.894, 2.775, 12.708], [-1.352, 6.465, 12.681], [-9.9, 6.471, 12.716], [-7.483, 0.936, 13.369], [-16.026, 0.929, 13.328], [-7.47, 4.613, 13.376], [-16.012, 4.622, 13.327], [-5.727, 2.765, 13.667], [-14.253, 2.773, 13.65], [-5.697, 6.466, 13.71], [-14.25, 6.479, 13.672], [-1.244, 0.918, 14.085], [-9.766, 0.932, 14.15], [-1.228, 4.62, 14.068], [-9.759, 4.623, 14.136], [-3.139, 2.773, 14.115], [-11.619, 2.785, 14.231], [-3.104, 6.453, 14.19], [-11.675, 6.476, 14.197], [-4.393, 0.904, 14.526], [-12.962, 0.943, 14.53], [-4.434, 4.623, 14.477], [-12.992, 4.631, 14.477], [-8.12, 2.778, 14.622], [-16.648, 2.778, 14.513], [-8.095, 6.468, 14.578], [-16.653, 6.465, 14.518], [-6.472, 0.923, 15.429], [-15.041, 0.92, 15.393], [-6.474, 4.611, 15.452], [-15.062, 4.647, 15.413], [-1.509, 2.765, 15.692], [-10.046, 2.792, 15.929], [-1.455, 6.458, 15.8], [-10.039, 6.479, 15.786], [-2.758, 0.912, 16.181], [-11.365, 0.939, 16.17], [-2.809, 4.613, 16.089], [-11.398, 4.665, 16.119], [-4.8, 2.732, 15.955], [-13.401, 2.799, 15.958], [-4.783, 6.471, 16.116], [-13.444, 6.486, 16.049], [-0.176, 0.968, 16.343], [-8.714, 0.894, 16.515], [-0.22, 4.569, 16.366], [-8.743, 4.659, 16.518], [-7.079, 2.768, 16.668], [-15.667, 2.759, 16.598], [-7.049, 6.469, 16.627], [-15.762, 6.486, 16.652], [-19.254, 10.49, 18.316], [-17.746, 8.094, 18.925], [-17.027, 12.479, 18.937], [-21.981, 11.713, 17.913], [-21.685, 8.58, 18.045], [-19.896, 13.677, 18.283], [-24.64, 11.392, 19.209], [-24.428, 8.629, 19.013], [-22.752, 13.748, 19.637], [-27.748, 11.464, 18.625], [-27.305, 8.791, 18.808], [-26.014, 13.729, 18.721], [-30.862, 11.896, 17.952], [-30.142, 9.121, 18.272], [-28.965, 6.564, 18.163], [-32.688, 9.979, 19.429], [-31.87, 7.012, 19.26], [-20.47, 11.613, 20.852], [-19.441, 9.027, 21.566], [-18.437, 13.747, 21.289], [-23.285, 11.834, 21.999], [-22.334, 9.262, 21.099], [-21.237, 14.122, 22.141], [-26.463, 12.353, 21.713], [-25.408, 9.749, 21.817], [-24.442, 7.116, 21.992], [-29.475, 12.827, 20.996], [-28.432, 10.182, 21.244], [-27.47, 7.571, 21.834], [-32.472, 13.231, 21.961], [-31.272, 10.689, 21.999], [-30.397, 8.019, 21.777], [-17.449, 11.144, 21.786], [-33.512, 8.495, 21.947], [-19.114, 10.47, 24.671], [-18.109, 7.863, 24.671], [-17.103, 12.643, 24.671], [-22.131, 10.905, 24.671], [-21.125, 8.298, 24.671], [-20.12, 13.077, 24.671], [-25.147, 11.339, 24.671], [-24.142, 8.732, 24.671], [-23.136, 13.512, 24.671], [-28.164, 11.774, 24.671], [-27.158, 9.167, 24.671], [-26.153, 13.946, 24.671], [-31.18, 12.208, 24.671], [-30.175, 9.601, 24.671], [-29.169, 6.994, 24.671], [-33.191, 10.036, 24.671], [-32.186, 7.429, 24.671], [-20.455, 11.484, 27.456], [-19.45, 8.877, 27.456], [-18.444, 13.656, 27.456], [-23.471, 11.918, 27.456], [-22.466, 9.312, 27.456], [-21.46, 14.091, 27.456], [-26.488, 12.353, 27.456], [-25.482, 9.746, 27.456], [-24.477, 7.139, 27.456], [-29.504, 12.788, 27.456], [-28.499, 10.18, 27.456], [-27.493, 7.574, 27.456], [-32.521, 13.222, 27.456], [-31.515, 10.615, 27.456], [-30.51, 8.008, 27.456], [-17.439, 11.05, 27.456], [-33.526, 8.442, 27.456]]}, "structure_relaxed_by_DFT": {"cell_angstrom": [[0.0, 7.386, 0.0], [-17.093, 0.0, 0.0], [0.0, 0.0, 32.956]], "elements": ["Si", "Si", "Si", "Si", "Ni", "Ni", "Ni", "Ni", "Ni", "Ni", "Ni", "Ni", "Ni", "Ni", "Ni", "Ni", "Si", "Si", "Si", "Si", "Ni", "Ni", "Ni", "Ni", "Ni", "Ni", "Ni", "Ni", "Si", "Si", "Si", "Si", "Ni", "Ni", "Ni", "Ni", "Ni", "Ni", "Ni", "Ni", "Ni", "Ni", "Ni", "Ni", "Si", "Si", "Si", "Si", "Si", "Si", "Si", "Si", "Ni", "Ni", "Ni", "Ni", "Ni", "Ni", "Ni", "Ni", "Ni", "Ni", "Ni", "Ni", "Si", "Si", "Si", "Si", "Ni", "Ni", "Ni", "Ni", "Ni", "Ni", "Ni", "Ni", "Si", "Si", "Si", "Si", "Ni", "Ni", "Ni", "Ni", "Ni", "Ni", "Ni", "Ni", "Ni", "Ni", "Ni", "Ni", "Si", "Si", "Si", "Si", "Si", "Si", "Si", "Si", "Ni", "Ni", "Ni", "Ni", "Ni", "Ni", "Ni", "Ni", "Ni", "Ni", "Ni", "Ni", "Si", "Si", "Si", "Si", "Ni", "Ni", "Ni", "Ni", "Ni", "Ni", "Ni", "Ni", "Si", "Si", "Si", "Si", "Ni", "Ni", "Ni", "Ni", "Ni", "Ni", "Ni", "Ni", "Ni", "Ni", "Ni", "Ni", "Si", "Si", "Si", "Si", "Cd", "Cd", "Cd", "Cd", "Cd", "Cd", "Cd", "Cd", "Cd", "Cd", "Cd", "Cd", "Cd", "Cd", "Cd", "Cd", "Cd", "Cd", "Cd", "Cd", "Cd", "Cd", "Cd", "Cd", "Cd", "Cd", "Cd", "Cd", "Cd", "Cd", "Cd", "Cd", "Cd", "Cd", "Cd", "Cd", "Cd", "Cd", "Cd", "Cd", "Cd", "Cd", "Cd", "Cd", "Cd", "Cd", "Cd", "Cd", "Cd", "Cd", "Cd", "Cd", "Cd", "Cd", "Cd", "Cd", "Cd", "Cd", "Cd", "Cd", "Cd", "Cd", "Cd", "Cd", "Cd", "Cd", "Cd", "Cd"], "positions_angstrom": [[-4.565, 0.921, 5.5], [-13.112, 0.921, 5.5], [-4.565, 4.615, 5.5], [-13.112, 4.615, 5.5], [-2.954, 2.768, 5.728], [-11.5, 2.768, 5.728], [-2.954, 6.461, 5.728], [-11.5, 6.461, 5.728], [-6.806, 0.922, 6.047], [-15.352, 0.922, 6.047], [-6.806, 4.615, 6.047], [-15.352, 4.615, 6.047], [-0.358, 2.768, 5.968], [-8.905, 2.768, 5.968], [-0.358, 6.461, 5.968], [-8.905, 6.461, 5.968], [-1.615, 0.921, 5.98], [-10.161, 0.921, 5.98], [-1.615, 4.614, 5.98], [-10.161, 4.614, 5.98], [-5.164, 2.768, 6.659], [-13.711, 2.768, 6.659], [-5.164, 6.461, 6.659], [-13.711, 6.461, 6.659], [-3.466, 0.922, 7.516], [-12.012, 0.922, 7.516], [-3.466, 4.615, 7.516], [-12.012, 4.615, 7.516], [-7.253, 2.769, 7.457], [-15.799, 2.769, 7.457], [-7.253, 6.462, 7.457], [-15.799, 6.462, 7.457], [-8.615, 0.922, 7.761], [-0.068, 0.922, 7.761], [-8.615, 4.616, 7.761], [-0.068, 4.616, 7.761], [-1.872, 2.77, 7.993], [-10.418, 2.77, 7.993], [-1.872, 6.463, 7.993], [-10.418, 6.463, 7.993], [-5.942, 0.923, 8.396], [-14.488, 0.923, 8.396], [-5.942, 4.616, 8.396], [-14.488, 4.616, 8.396], [-4.159, 2.769, 8.668], [-12.705, 2.769, 8.668], [-4.159, 6.462, 8.668], [-12.705, 6.462, 8.668], [-1.65, 0.923, 9.381], [-10.197, 0.923, 9.381], [-1.65, 4.616, 9.381], [-10.197, 4.616, 9.381], [-8.43, 2.77, 9.55], [-16.977, 2.77, 9.55], [-8.43, 6.463, 9.55], [-16.977, 6.463, 9.55], [-3.958, 0.923, 10.061], [-12.505, 0.923, 10.061], [-3.958, 4.616, 10.061], [-12.505, 4.616, 10.061], [-5.89, 2.77, 10.109], [-14.437, 2.77, 10.109], [-5.89, 6.463, 10.109], [-14.437, 6.463, 10.109], [-7.248, 0.923, 10.306], [-15.794, 0.923, 10.306], [-7.248, 4.616, 10.306], [-15.794, 4.616, 10.306], [-2.325, 2.77, 10.574], [-10.872, 2.77, 10.574], [-2.325, 6.463, 10.574], [-10.872, 6.463, 10.574], [-0.708, 0.927, 11.456], [-9.251, 0.926, 11.469], [-0.705, 4.622, 11.452], [-9.25, 4.625, 11.467], [-4.297, 2.77, 11.759], [-12.836, 2.778, 11.741], [-4.305, 6.466, 11.751], [-12.832, 6.474, 11.75], [-5.671, 0.921, 11.946], [-14.201, 0.93, 11.929], [-5.664, 4.622, 11.954], [-14.194, 4.628, 11.935], [-7.608, 2.776, 11.992], [-16.149, 2.777, 11.955], [-7.599, 6.468, 11.992], [-16.151, 6.47, 11.956], [-3.104, 0.91, 12.438], [-11.641, 0.943, 12.46], [-3.095, 4.632, 12.422], [-11.635, 4.621, 12.451], [-1.356, 2.772, 12.66], [-9.906, 2.777, 12.683], [-1.366, 6.471, 12.663], [-9.91, 6.474, 12.689], [-7.438, 0.942, 13.387], [-15.993, 0.93, 13.326], [-7.435, 4.613, 13.384], [-15.986, 4.629, 13.326], [-5.687, 2.763, 13.659], [-14.218, 2.776, 13.629], [-5.654, 6.476, 13.694], [-14.217, 6.486, 13.643], [-1.209, 0.925, 14.067], [-9.73, 0.934, 14.112], [-1.194, 4.626, 14.038], [-9.725, 4.629, 14.096], [-3.107, 2.774, 14.126], [-11.591, 2.789, 14.223], [-3.074, 6.461, 14.197], [-11.651, 6.484, 14.183], [-4.363, 0.911, 14.552], [-12.941, 0.95, 14.534], [-4.404, 4.625, 14.491], [-12.964, 4.636, 14.479], [-8.1, 2.781, 14.617], [-16.629, 2.78, 14.489], [-8.072, 6.472, 14.556], [-16.633, 6.474, 14.502], [-6.444, 0.937, 15.434], [-15.019, 0.926, 15.368], [-6.447, 4.612, 15.436], [-15.033, 4.655, 15.377], [-1.471, 2.772, 15.684], [-10.027, 2.798, 15.908], [-1.424, 6.468, 15.786], [-10.018, 6.486, 15.761], [-2.725, 0.92, 16.196], [-11.342, 0.944, 16.154], [-2.77, 4.622, 16.081], [-11.367, 4.674, 16.099], [-4.771, 2.749, 15.968], [-13.379, 2.814, 15.947], [-4.756, 6.469, 16.105], [-13.415, 6.49, 16.024], [-0.144, 0.974, 16.349], [-8.707, 0.901, 16.492], [-0.182, 4.586, 16.334], [-8.734, 4.668, 16.488], [-7.057, 2.784, 16.668], [-15.635, 2.772, 16.561], [-7.023, 6.469, 16.597], [-15.712, 6.49, 16.63], [-19.356, 10.413, 18.259], [-17.728, 8.112, 18.919], [-17.034, 12.458, 18.892], [-21.995, 11.764, 17.907], [-21.729, 8.504, 17.996], [-19.855, 13.655, 18.275], [-24.65, 11.412, 19.242], [-24.426, 8.66, 19.022], [-22.784, 13.749, 19.681], [-27.734, 11.49, 18.613], [-27.297, 8.81, 18.766], [-25.989, 13.748, 18.679], [-30.859, 11.923, 17.932], [-30.149, 9.121, 18.248], [-28.955, 6.582, 18.146], [-32.68, 10.004, 19.417], [-31.865, 7.033, 19.293], [-20.429, 11.544, 20.774], [-19.427, 9.006, 21.864], [-18.431, 13.742, 21.159], [-23.224, 11.779, 21.982], [-22.285, 9.189, 21.04], [-21.201, 14.05, 22.12], [-26.485, 12.322, 21.754], [-25.396, 9.732, 21.792], [-24.447, 7.082, 22.034], [-29.508, 12.804, 20.91], [-28.423, 10.164, 21.194], [-27.462, 7.546, 21.752], [-32.479, 13.202, 21.97], [-31.262, 10.669, 22.008], [-30.375, 7.991, 21.834], [-17.451, 11.133, 21.761], [-33.484, 8.475, 21.885], [-19.105, 10.464, 24.655], [-18.099, 7.857, 24.655], [-17.094, 12.636, 24.655], [-22.121, 10.898, 24.655], [-21.116, 8.291, 24.655], [-20.11, 13.071, 24.655], [-25.138, 11.333, 24.655], [-24.132, 8.726, 24.655], [-23.126, 13.505, 24.655], [-28.154, 11.767, 24.655], [-27.148, 9.16, 24.655], [-26.143, 13.94, 24.655], [-31.17, 12.202, 24.655], [-30.165, 9.595, 24.655], [-29.159, 6.988, 24.655], [-33.181, 10.029, 24.655], [-32.176, 7.422, 24.655], [-20.445, 11.478, 27.44], [-19.44, 8.871, 27.44], [-18.434, 13.65, 27.44], [-23.462, 11.912, 27.44], [-22.456, 9.305, 27.44], [-21.451, 14.084, 27.44], [-26.478, 12.347, 27.44], [-25.473, 9.74, 27.44], [-24.467, 7.133, 27.44], [-29.494, 12.781, 27.44], [-28.489, 10.174, 27.44], [-27.484, 7.567, 27.44], [-32.511, 13.216, 27.44], [-31.506, 10.609, 27.44], [-30.5, 8.002, 27.44], [-17.429, 11.043, 27.44], [-33.516, 8.436, 27.44]]}, "work_of_adhesion_is_capped": "The calculated work to part is larger than the metal's own work of cohesion, so the work of adhesion is the latter. The work to part is the interface's, and a margin of under about 0.1 J/m² doesn't settle which would break first.", "run_times": ["search of a film's placings with PET-MAD (212 atoms): 221 s on 16 vCPUs (Intel Xeon).", "r²SCAN+rVV10 relaxation of a slab (212 atoms): 791 s on 60 vCPUs (AMD EPYC).", "r²SCAN+rVV10 relaxation of a slab, 4 runs (68 to 144 atoms): 263 to 1,696 s each on 16 vCPUs (AMD EPYC, Intel Xeon)."]}